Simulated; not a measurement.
{"property": "core-level binding energies and their shifts (XPS)", "surface": "hydroxylated monoclinic HfO₂(-111), with 2.3 terminal OH and 2.3 bridging OH per nm²", "species": "NF3 (nitrogen trifluoride), adsorbed whole. Its N is bonded to 1 Hf of the surface. It accepts 1 hydrogen bond.", "structure_from": "r²SCAN+rVV10 in our DFT code relaxed it, after a search with a learned potential. It's the lowest structure found in which the adsorbate stays whole, but the search also met a lower product of a reaction. In that functional it lies at -0.50 eV from the clean slab and the free adsorbate.", "series": ["Core levels after adsorption of fluorinating gases on hydroxylated monoclinic HfO₂(-111), with 2.3 terminal OH and 2.3 bridging OH per nm², changing the gas", "Core levels after adsorption of the compounds MF3 on hydroxylated monoclinic HfO₂(-111), with 2.3 terminal OH and 2.3 bridging OH per nm², changing the central atom M", "Core levels after adsorption of NF3 on hydroxylated crystalline oxides, changing the oxide", "Core levels after adsorption of NF3 on hydroxylated HfO₂, changing its form and face", "Core levels after adsorption of NF3 on the metals, nitrides and oxides that meet in selective deposition, changing the surface", "Core levels after adsorption of NF3 on monoclinic HfO₂(-111), changing how the surface is ended"], "slab": "The slab was cut from the bulk crystal, with 3 trilayers, of which the lowest is held. Water was split on it, at places that were sought with the learned potential PET-MAD and ranked in r²SCAN+rVV10. Its back has the same ending, which is held too. Here its cell has 12 H, 78 O, 36 Hf, N and 3 F in all, on 1.31 nm², which makes 0.76 of the added species per nm². A terminal OH can lean over to bridge two Hf at almost no change of energy, so an adsorbate can move it. On the like face of ZrO₂ every OH is bridging.", "definition": "A binding energy is the energy that takes one electron out of that atom's core shell, with the other electrons relaxed and the nuclei held, as in the main line of an X-ray photoelectron spectrum (XPS). It counts from the clean face's vacuum level, with the substrate's own lines held where they are on the clean face, as spectra are aligned in practice. A measured spectrum counts from the sample's Fermi level, and so lies several eV lower, so it's the distances between the lines here, the substrate's included, that compare with one. A shift is this line less the other, so that a positive one is a higher binding energy. Its initial-state part is the change in the depth of the shell's Kohn–Sham level without a hole, and its final-state part is the rest, which is negative where the hole is better screened. Satellites, multiplets and vibrations are left out.", "method": "Plane-wave PAW DFT in VASP 6.6.1, in r²SCAN, HSE06 and PBEsol, all on that one structure, with a cutoff of 450 eV, real-space projectors, Gaussian smearing of 0.05 eV, the Γ point, and the Coulomb kernel cut off across the vacuum. The PAW files are H, O, Hf_sv_GW, N_GW and F. Each energy is the difference of two self-consistent total energies, with and without the hole (ΔSCF). The hole is spherical and has no spin, and the rest of the core is frozen. The runs have no spin. The electron leaves the slab. Our own classical correction turns the thin slab, with a hole in every cell, into a thick solid with one hole. It treats the hole as a charge in a layered dielectric (after Komsa and Pasquarello, Phys. Rev. Lett. 110, 095505, 2013), whose permittivity is the slab's own answer to a field in r²SCAN. With a hole the bands' fillings are held, with few or no empty bands, so VASP's warnings of too few bands and of their order are expected. The energy is minimised until a step gains under 3 meV, or for at most 16 steps (twice, if those still gain over 30), in PBEsol from the ground state's orbitals, and then in each other functional from the last one's. That aims at the state which grows out of the ground state, though where the hole pulls an empty level down, electrons can drift into it. Charges are Bader's, from critic2, and count the hole's own. They're only a rough guide to a shift, since a hole makes its atom's basin swell, and the border between two atoms of one element moves easily. So a species' gain of Bader electrons overstates what the hole draws from the slab, most of all where its atom is bonded to the surface. A bond here is a distance within about 0.4 Å of the sum of two covalent radii.", "scale": "The calculation gives only differences, so each functional is made to match one measured line of each element, which no shift depends on: N 1s at 405.52 eV in NH3 gas (as given by Jana and Herbert, 2023); F 1s at 694.31 eV in HF gas (as given by Beach, 1985); Hf 4f7/2 at 14.2 eV from the Fermi level in hafnium (as given by the X-Ray Data Booklet), with HSE06 made to match r²SCAN on HfCl4 gas instead; O 1s at 539.9 eV in H2O gas (as given by Ozaki et al., 2016). ", "known_errors": "Our lab check was on OH, water and small molecules on oxides, half of them on TiO₂. r²SCAN missed 14 measured shifts between two lines of one element in one sample by 0.30 eV on average, or 11% of their mean size (HSE06 by 0.31 eV and PBEsol by 0.29 eV), and by 1.1 at most, and had the right sign in 14 of the 14 of 0.2 eV or more. It missed 4 distances between lines of unlike elements by 0.34 eV on average, or 0.16% (HSE06 by 0.26 eV and PBEsol by 0.53 eV), and by 0.5 at most. That met our own marks. It had no case like this one, with such a species on this sort of substrate, so these values' errors may be larger. A transition metal's own line in a compound is less sure: r²SCAN missed 6 measured shifts of Ti, Cr, Fe and Co between gases by 0.45 eV on average, or 18% (HSE06 by 0.30 eV). The scale of Hf is set in a metallic crystal, and carries over to other materials less well. On such scales r²SCAN's binding energies of gases were off from measurements by -0.1 to +0.1 eV for Sn, -1.2 to -0.3 eV for Ti, -1.1 to -0.3 eV for Cr, +0.3 to +0.4 eV for Fe and +0.2 to +0.9 eV for Co (at most 0.3%), and no other element was tested. A distance between such a line and another element's has that error too, and shifts between like compounds should be surer. On the molecules by which we chose the PAW files, r²SCAN's shifts differed on average from those of all-electron PySCF, whose whole core relaxes, by 0.04 eV for N (1%; 8 molecules; 0.02 eV in the final-state part alone), 0.03 eV for F (3%; 8 molecules; 0.01 eV in the final-state part alone), 0.04 eV for Hf (2%; 3 molecules; 0.25 eV in the final-state part alone) and 0.03 eV for O (2%; 8 molecules; 0.05 eV in the final-state part alone). In tests on a few insulators and semiconductors, a line moved by 0.03 eV on average and 0.16 at most with the holes twice as far apart, at the same coverage (21 holes, in PBEsol); by 0.03 eV on average and 0.10 at most with a thicker slab (9 holes, in PBEsol); by 0.01 eV on average and 0.08 at most with a finer k-mesh (15 holes, in PBEsol); by 0.03 eV on average and 0.13 at most with a cutoff of 600 eV and exact projectors (9 holes, in r²SCAN). Between our thin slabs of one compound, the distance of the substrate's own lines from each other varies by up to about 0.4 eV (0.7 in SrTiO₃). No shift of a surface species from a free molecule was checked against measurements, and such a one also has the error of the face's vacuum level. The lines are for this coverage, and include the field of the species in the other cells. In three PBEsol tests outside metals, a quarter of the coverage moved a line by 0.14 to 0.37 eV, or 14 to 27% of the species' change to the vacuum level. A line also depends on its structure: bonds 0.02 Å shorter moved one molecule's Hf 4f by 0.22 eV.", "substrate": {"about": "Its own lines are of a hole on one atom near the clean slab's middle, which is only 5 Å under its outermost atoms, moved by their initial-state shifts to the mean of that element's atoms there.", "binding_energy_eV": {"Hf 4f7/2": {"r²SCAN": 21.33, "HSE06": 21.31, "PBEsol": 20.97}, "O 1s": {"r²SCAN": 535.2, "HSE06": 535.2, "PBEsol": 535.35}}, "standard_deviation_of_those_atoms'_levels_in_r²SCAN_eV": {"Hf": 0.05, "O": 0.21}, "electronic_permittivity_in_the_slab's_middle_in_r²SCAN": 4.5, "change_of_the_vacuum_level_from_the_clean_face's_in_r²SCAN_eV": -0.1}, "lines": [{"line": "N 1s", "atom": "N1", "which_is": "N in NF3, bonded to 3 F, and to Hf of the surface", "atoms_like_it_with_itself": 1, "bond_lengths_ang": {"F": [1.36, 1.36, 1.39], "surface Hf": [2.71]}, "height_over_the_clean_face's_outermost_heavy_atom_ang": 0.8, "doubt": "Its energy was slow to settle, probably as electrons drifted into a level that the hole pulls down. So every functional's value may include some or all of that transfer, and a measured line may be split, or lie higher. ", "binding_energy_eV": {"r²SCAN": 412.49, "HSE06": 413.22, "PBEsol": 412.24}, "shifts": [{"from": "free NF3's N bonded to 3 F", "eV": {"r²SCAN": -1.71, "HSE06": -1.3, "PBEsol": -1.89}, "initial-state_part_in_r²SCAN_eV": 0.8, "final-state_part_in_r²SCAN_eV": -2.51}], "in_r²SCAN": {"bader_charge_without_and_with_the_hole_e": [0.86, 0.5], "species'_gain_of_bader_electrons_with_the_hole": 0.45, "correction_for_the_hole's_images_already_included_eV": 2.44}}, {"line": "F 1s", "atom": "F2", "which_is": "F in NF3, bonded to N", "atoms_like_it_with_itself": 3, "bond_lengths_ang": {"N": [1.36]}, "height_over_the_clean_face's_outermost_heavy_atom_ang": 1.4, "doubt": "Its energy was slow to settle, probably as electrons drifted into a level that the hole pulls down. So every functional's value may include some or all of that transfer, and a measured line may be split, or lie higher. ", "binding_energy_eV": {"r²SCAN": 693.54, "HSE06": 693.79, "PBEsol": 693.49}, "shifts": [{"from": "free NF3's F bonded to N", "eV": {"r²SCAN": -1.26, "HSE06": -1.06, "PBEsol": -1.28}, "initial-state_part_in_r²SCAN_eV": 0.54, "final-state_part_in_r²SCAN_eV": -1.8}], "in_r²SCAN": {"bader_charge_without_and_with_the_hole_e": [-0.28, 0.2], "species'_gain_of_bader_electrons_with_the_hole": 0.3, "range_of_the_like_atoms'_initial-state_shifts_from_this_one_eV": [-0.07, 0.02], "correction_for_the_hole's_images_already_included_eV": 2.59}}, {"line": "Hf 4f7/2", "atom": "Hf3", "which_is": "surface Hf bonded to 6 O, and to N of the species", "atoms_like_it_with_itself": 1, "bond_lengths_ang": {"O": [2.0, 2.11, 2.13, 2.13, 2.16, 2.24], "species N": [2.71]}, "height_over_the_clean_face's_outermost_heavy_atom_ang": -1.9, "binding_energy_eV": {"r²SCAN": 21.52, "HSE06": 21.52, "PBEsol": 21.15}, "shifts": [{"from": "the substrate's own line", "eV": {"r²SCAN": 0.19, "HSE06": 0.21, "PBEsol": 0.18}, "initial-state_part_in_r²SCAN_eV": 0.12, "final-state_part_in_r²SCAN_eV": 0.07}], "in_r²SCAN": {"bader_charge_without_and_with_the_hole_e": [2.63, 2.76], "correction_for_the_hole's_images_already_included_eV": 2.24}}], "agreement_of_the_functionals": {"shifts_whose_sign_they_agree_on": 3, "shifts_whose_sign_they_disagree_on": 0, "their_mean_span": "0.28 eV, or 27% of the shifts' mean size"}, "clean_face's_top_atoms'_binding_energies_in_r²SCAN_eV": ["Hf bonded to 7 O, 1.9 Å deep: 21.28", "Hf bonded to 7 O, 2.2 Å deep: 21.59", "Hf bonded to 6 O, 1.9 Å deep: 21.52"], "structure": {"about": "In Å, with z along the outward normal. The atoms with lines are numbered, and the rest of the species and the slab's nearest atoms follow.", "cell_ang": [[11.87, 0.0, 0.0], [-4.945, 11.033, 0.0], [0.0, 0.0, 23.0]], "atoms": ["N1 0.00 0.00 0.00", "F2 0.02 -1.24 0.56", "Hf3 -0.40 0.15 -2.68", "F 1.09 0.60 0.53", "F -1.04 0.61 0.69", "O -0.34 -0.07 -4.66", "O 1.62 0.71 -2.53", "O 0.71 -1.67 -2.74", "O -1.64 -1.42 -1.95", "O -0.84 2.19 -2.11", "H -2.45 1.96 -0.23", "O -2.47 0.59 -3.43", "O 2.46 -1.73 -0.80", "O -3.23 1.99 -0.80", "H 1.66 -3.29 -1.02", "H 3.27 -1.78 -0.29", "Hf 2.70 -1.14 -2.73", "Hf -2.13 0.73 -5.53", "H -3.96 0.41 -1.03", "Hf -3.42 -1.39 -3.01", "O 1.79 3.32 -1.42", "Hf -0.55 -3.28 -2.48", "Hf -2.91 2.54 -2.72", "O 1.10 3.15 -3.94"]}, "run_times": ["the ground state of a slab in VASP, in PBEsol and then r²SCAN and then HSE06, with its answer to a field (130 atoms): 2,584 s on 16 vCPUs (AMD EPYC).", "a core hole of a slab in VASP, in PBEsol and then r²SCAN and then HSE06, 3 runs (130 atoms): 2,102 to 3,166 s each on 16 vCPUs (AMD EPYC)."]}